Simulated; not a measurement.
{"formula": "Nb3Cu2N", "space_group": "P4_132", "property": "plasma frequency and Fermi velocity", "method": {"name": "r²SCAN", "program": "The DFT code and BoltzTraP2 26.3.1", "known_error": "In our tests on 28 metals, its plasma frequencies missed the measured ones by 13% in the median and were mostly too high, most of all in the magnets Fe and FeSn, at 1.7 and 2.6 times the measured."}, "notes": ["BoltzTraP2 interpolated the bands from 182 irreducible k-points. The sums over the Fermi surface are at 300 K, without spin–orbit coupling. The plasma frequency is Drude's, unscreened. All electrons are taken to have one mean free path λ, which isn't calculated. Correlations that make electrons heavier are left out."], "structure": {"cell": {"a": 6.889}, "sites": [["Nb", "12d", 0.125, 0.2069, 0.4569], ["Cu", "8c", 0.0721, 0.0721, 0.0721], ["N", "4a", 0.375, 0.375, 0.375]], "relaxed_in": "r²SCAN", "starting_structure": "a calculated one from the Alexandria database"}, "values": {"plasma_frequency_eV": 2.05, "rms_fermi_velocity_1e5_m_per_s": 1.78, "resistivity_times_mean_free_path_1e-16_ohm_m2": 22.7}, "ground_state": {"method": "r²SCAN", "program": "dft", "energy_above_hull_meV_per_atom": 43, "magnetic_order": "none"}, "notes_on_the_results": {"notes": ["On their own k-mesh, these sums have 0.69 states per eV and atom at the Fermi level."]}, "run_times": {"this_property": ["r²SCAN single point with band energies, 7 runs (24 atoms, 128 k-points): from 9 s (bands at 19 k-points) to 2.0 min (bands at 320 k-points) on 16 vCPUs (Intel Xeon), summing to 7.5 min.", "BoltzTraP2, band interpolation and Boltzmann transport, 4 runs (24 atoms): from 2 s (10 bands, 19 irreducible k-points) to 4 s (10 bands, 182 irreducible k-points) on 4 vCPUs (Intel Xeon), summing to 13 s.", "Together these used 2.0 vCPU-hours."]}}